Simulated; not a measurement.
{"formula": "Cs3Bi2Cl9", "space_group": "P-3m1", "property": "second-order optical susceptibility", "method": {"name": "the symmetry of the structure as r²SCAN+rVV10 relaxed it, within 0.03 Å", "program": "dft", "known_error": "It is exact for that structure, but the relaxation can lose a weak distortion, and can't find one that the starting structure's symmetry forbids."}, "notes": ["The values leave out spin–orbit coupling.", "The remaining notes are on the crystal's structure and ground state.", "Without spin–orbit coupling, the gap in r²SCAN+rVV10 of a compound of Pb, Bi or Po can be far wider than the real one, as it is in PbTe and Bi₂Te₃.", "With spin–orbit coupling a gap in r²SCAN+rVV10 is usually too narrow, so it needn't be nearer the real one than the gap without."], "values": {"powder_d_pm_per_V": 0.0, "largest_d_with_pump_and_harmonic_polarised_alike_pm_per_V": 0.0}, "structure": {"cell": {"a": 7.546, "c": 9.373}, "sites": [["Cs", "1a", 0, 0, 0], ["Cs", "2d", "1/3", "2/3", 0.339], ["Bi", "2d", "1/3", "2/3", 0.8084], ["Cl", "3e", 0.5, 0, 0], ["Cl", "6i", 0.1663, 0.8337, 0.661]], "relaxed_in": "r²SCAN+rVV10", "starting_structure": "a calculated one from the Materials Project"}, "ground_state": {"method": "r²SCAN+rVV10", "program": "dft", "energy_above_hull_meV_per_atom": 0, "magnetic_order": "none"}, "notes_on_the_results": {"notes": ["It is zero, since the crystal has an inversion centre.", "The remaining notes are on the crystal's structure and ground state.", "The crystal's relaxation began in space group P321 with 14 atoms in the primitive cell, and ended within 0.03 Å of the higher symmetry of space group P-3m1."]}}